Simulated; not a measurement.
{"formula": "Cu2CdSiS4", "space_group": "Pmn2_1", "property": "the gap in a hybrid made for molecules, with unscreened exchange at long range", "method": {"name": "a long-range corrected hybrid, starting from the crystal as relaxed in r²SCAN", "program": "dft", "settings": {"hybrid": "LC-wPBE"}, "run_in": "LC-ωPBE", "as_run": ["The DFT code calculated the crystal as relaxed in r²SCAN, with no atom moved, in LC-ωPBE, which has no exact exchange at short range and 100% at long range, on PBE."], "in_general": "CAM-B3LYP (Yanai et al., 2004) and LC-ωPBE (Vydrov and Scuseria, 2006) lack a crystal's screening. Spin–orbit coupling and zero-point motion are left out. Allowing for those, in our tests CAM-B3LYP's gaps were 1 to 3 eV too wide in semiconductors and main-group oxides, and LC-ωPBE's 4 to 5, reaching 5 and 7 with partly filled d shells. CAM-B3LYP was within about 1 eV in alkali halides and alkaline-earth fluorides. The DFT code gives the levels and the moments. Our own scripts find the band edges, taking levels between the k-mesh's points from a like hybrid of shorter range."}, "notes": ["The DFT code calculated the crystal as relaxed in r²SCAN, with no atom moved, in LC-ωPBE, which has no exact exchange at short range and 100% at long range, on PBE."], "structure": {"cell": {"a": 7.611, "b": 6.44, "c": 6.239}, "sites": [["Cu", "4b", 0.2484, 0.1752, 0], ["Cd", "2a", 0, 0.3468, 0.4969], ["Si", "2a", 0, 0.6809, 0.9934], ["S", "2a", 0, 0.359, 0.9042], ["S", "2a", 0, 0.7086, 0.3361], ["S", "4b", 0.2238, 0.8405, 0.8653]], "relaxed_in": "r²SCAN", "starting_structure": "a calculated one from the Materials Project"}, "values": {"band_gap_by_LC-ωPBE_in_eV": 7.26}, "notes_on_the_results": {"notes": ["Band gap (LC-ωPBE): 7.26 eV, direct, at Γ. r²SCAN's own gap is 1.44 eV, and direct."]}, "run_times": {"this_calculation": ["LC-ωPBE single point (16 atoms, 54 k-points): 2.6 min on 16 vCPUs (Intel Xeon).", "The DFT code, double-range-separated hybrid single point with band energies (16 atoms, 54 k-points, bands at 4 k-points): 2.4 min on 16 vCPUs (AMD EPYC).", "Together these used 79 vCPU-minutes."]}}